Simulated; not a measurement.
{"formula": "RbGd2CuSe4", "space_group": "Cmcm", "property": "electric field gradients and quadrupole couplings", "method": {"name": "r²SCAN+rVV10", "program": "dft", "known_error": "In our tests on 74 crystals, none a known magnet or with a U, 83 quadrupole couplings lay typically 10% from the measured ones, but small ones can be far off, and in four salts with nearly degenerate d orbitals Fe's Mössbauer splittings were mostly 1.6 to 3 times too large."}, "notes": ["The gradients are for atoms at rest. Vzz is the tensor's principal value of largest size. A coupling is the size of eQVzz/h, for the isotope's tabulated quadrupole moment Q (Stone, IAEA, INDC(NDS)-0833, 2021). A site's number counts its element's sites in the structure's order.", "Spin–orbit coupling is left out, which can move the gradients at and beside Gd. In our tests it moved some heavy elements' by next to nothing, and Bi's in Bi₂Se₃ by over half.", "The gradient at Gd is less sure than the known error says: in our tests on three metals, Gd's was 0.4 to 1.6 times the measured one.", "The gradients are those of the magnetic state, whose order, uneven filling of the orbitals or slight distortion can give a site a gradient or an asymmetry that the structure's symmetry forbids. Where it makes a site's atoms differ, the largest is given. An NQR line leaves out the hyperfine field of that order, which would split it.", "The remaining notes are on the crystal's structure and ground state.", "r²SCAN+rVV10 can choose the wrong magnetic order, or give one to a crystal that really has none."], "caution": "Some of these results are doubtful; see the notes after them.", "structure": {"cell": {"a": 4.139, "b": 14.245, "c": 14.341}, "sites": [["Rb", "4c", 0, 0.1089, 0.25], ["Gd", "8f", 0, 0.3655, 0.0627], ["Cu", "4c", 0, 0.8372, 0.25], ["Se", "4a", 0, 0, 0], ["Se", "4c", 0, 0.4293, 0.25], ["Se", "8f", 0, 0.2633, 0.6117]], "relaxed_in": "r²SCAN+rVV10", "starting_structure": "a measured one from the Crystallography Open Database"}, "values": {"sites": {"Rb": {"Vzz_1e21_V_per_m2": -1.36, "asymmetry": 0.67, "isotope": "87Rb", "quadrupole_coupling_size_MHz": 4.4, "highest_NQR_line_MHz": 2.36}, "Gd": {"Vzz_1e21_V_per_m2": 1.74, "asymmetry": 0.11, "isotope": "155Gd", "quadrupole_coupling_size_MHz": 53.3, "highest_NQR_line_MHz": 26.7}, "Cu": {"Vzz_1e21_V_per_m2": -2.44, "asymmetry": 0.9, "Vzz_axis": "along a", "isotope": "63Cu", "quadrupole_coupling_size_MHz": 13.0, "highest_NQR_line_MHz": 7.32}, "Se1": {"Vzz_1e21_V_per_m2": -4.27, "asymmetry": 0.65}, "Se2": {"Vzz_1e21_V_per_m2": 10.4, "asymmetry": 0.34}, "Se3": {"Vzz_1e21_V_per_m2": 7.82, "asymmetry": 0.23}}}, "ground_state": {"method": "r²SCAN+rVV10", "program": "dft", "energy_above_hull_meV_per_atom": 0, "magnetic_order": "antiferromagnetic"}, "notes_on_the_results": {"notes": ["By Löwdin's projections, Cu's d orbitals hold 9.80 electrons, and dxy + dx²−y² − (dxz + dyz)/2 − dz² is −0.02, with z along the axis of Vzz. These counts move charge from anions to cations, so they compare only between sites with like neighbours, and to about 0.03 electron. A positive imbalance makes Vzz more positive, but uneven p orbitals, which aren't counted, often outweigh it.", "Where the asymmetry is near 1, Vzz's sign and axis say little.", "The remaining notes are on the crystal's structure and ground state.", "At its size, the gap in r²SCAN+rVV10 is typically 20 to 40% too narrow, by our tests, and can be under half the real one."]}, "run_times": {"this_property": ["r²SCAN+rVV10 single point with electric field gradients (16 atoms, 96 k-points, spin-polarised): 2.4 min on 16 vCPUs (AMD EPYC).", "r²SCAN+rVV10 single point (16 atoms, 96 k-points, spin-polarised): 2.2 min on 16 vCPUs (AMD EPYC).", "Together these used 73 vCPU-minutes."]}}